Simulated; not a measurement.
{"material": "amorphous Dy₀.₈Hf₀.₂O₁.₆ on monolayer WSe₂", "family": "amorphous insulators on monolayer channels", "design": {"channel": "WSe2", "host": "Dy", "guest": "Hf", "share": 0.2, "nitrogen": 0}, "what": "one periodic stack of partly crystallised Dy₀.₈Hf₀.₂O₁.₆ and monolayer WSe₂, with two interfaces", "formula": "Dy36Hf9W12H8O76Se24", "method": "A stack is periodic, with one perfect trigonal prismatic sheet of 12 formula units between the two faces of a film of the insulator. The film was melted and quenched alone by the learned potential PET-MAD, with every mass set to 25 u, and four hydrogens on each face, which extra anions balance (two H₂O in an oxide). Restraints kept it within 21 Å, the anions apart, and each hydrogen on an anion near its face. That potential, with D3's dispersion, laid the sheet on the film and set the stack's height. Then r²SCAN+rVV10 relaxed its atoms for up to about eight steps at Γ, and r²SCAN at one other k-point lined up the sheet and the film's middle by the potentials at their atoms. The insulator's edges are medians over 6 cells of the glass alone, which PET-MAD quenched and r²SCAN relaxed. They are from PBE0 with 1/ε∞ of exact exchange, in one snapshot of PET-MAD's zero-point and 300 K vibrations. The sheet is cut from the 2H crystal, as r²SCAN+rVV10 relaxes that. Its edges are the free sheet's in HSE06, each moved as spin–orbit coupling moves r²SCAN's. The code is our DFT code, but for the crystal, the spin–orbit shifts and the glass's ε∞, which are VASP's.", "check_against_measurements": {"summary": "This method failed its check, against 20 barriers for holes by photoemission on MoS₂ and WS₂ of one or more layers. A change of insulator was 1.31 eV off (root mean square), where 0.5 was allowed and predicting no change gives 1.28. The values were 1.0 eV off, and the worst, one each of TiO₂ and ZnO, 2.5 eV. Three changes of channel on silica were 0.95 eV off, against 0.57. Six conduction edges by internal photoemission were from 0.4 eV too low to 1.4 eV too high. These figures are from before hydrogen was tethered to the anions in the melt. The channel's gap, which the barrier for electrons subtracts, is unchecked, as are the density, the permittivity and the bonds.", "properties": {}}, "known_limit": "Where our DFT code holds a lanthanide's 4f shell in the core, it uses pslibrary's PAW files with an added f projector. That projector was set by agreement with VASP, so a repeat in VASP isn't wholly independent.", "caveats": ["The barriers rest on the dipoles of the film's faces, which the potential and the assumed amount of hydrogen set, and the standard errors leave that out. The potential feels no long-range field, and nothing keeps a film unpolarised. So a stack's barriers are for the film's middle, between faces whose own can differ by 2 eV. An insulator that is grown on a sheet may meet it quite differently, and its screening of the sheet's gap isn't included.", "A stack has a gap if r²SCAN gives it over 0.3 eV at its one k-point. The others are averaged in, and the mean is unsound if they are the majority.", "The learned potential treated Dy as Y. DFT has Dy with its 4f shell in the core, so the edges leave out any 4f levels.", "By our own rule, a cell is partly crystallised if its cations' strongest Bragg peak is over half a perfect crystal's. Glassy ones have 0.15 to 0.4 of it, and some lie between.", "The hybrid's gaps of these glasses can miss those of real films by about 2 eV either way. Silica's is 9.9 eV against a measured 8.9 (Afanas'ev and Stesmans, 2000).", "The quick quench leaves defects in some films, such as molecules of water, or silicon with under four anions."], "this_stack": {"electron_barrier_ev": 2.11, "hole_barrier_ev": 1.638, "r2scan_gap_at_one_k_point_ev": 2.112}, "mean_of_all_stacks": {"electron_barrier_ev": 2.505, "hole_barrier_ev": 1.246, "percent_with_a_gap": 100.0}, "partly_crystallised": true, "strongest_bragg_peak_of_the_cations": 0.501, "closest_pair_across_without_hydrogen": {"atoms": "Se–O", "angstrom": 2.83}, "hydrogens_on_no_anion": 0, "oxygens_with_two_or_more_hydrogens": 0, "quench_ps": 14.7, "structure_from_learned_potential": {"lattice_angstrom": [[11.424, 0.0, 0.0], [-5.712, 9.894, 0.0], [0.0, 0.0, 24.688]], "sites_fractional": [["W", 0.1678, 0.6783, 0.0581], ["Se", 0.8333, 0.3445, 0.9912], ["Se", 0.8353, 0.3459, 0.1265], ["W", 0.3337, 0.0122, 0.0598], ["Se", 0.0007, 0.6779, 0.9911], ["Se", 0.0023, 0.6785, 0.1255], ["W", 0.1673, 0.1785, 0.0595], ["Se", 0.8341, 0.8449, 0.9922], ["Se", 0.8357, 0.8467, 0.125], ["W", 0.3336, 0.5116, 0.059], ["Se", 0.002, 0.1789, 0.9915], ["Se", 0.0003, 0.1794, 0.1264], ["W", 0.5001, 0.8442, 0.0588], ["Se", 0.1682, 0.5116, 0.9907], ["Se", 0.1668, 0.5124, 0.1262], ["W", 0.4993, 0.3448, 0.0604], ["Se", 0.1688, 0.0126, 0.9915], ["Se", 0.1664, 0.0111, 0.1269], ["W", 0.6661, 0.6778, 0.0591], ["Se", 0.3345, 0.3446, 0.9923], ["Se", 0.3325, 0.3453, 0.1274], ["W", 0.8352, 0.0139, 0.0587], ["Se", 0.5008, 0.678, 0.9917], ["Se", 0.4998, 0.6778, 0.1262], ["W", 0.6676, 0.1796, 0.0596], ["Se", 0.3349, 0.8472, 0.9914], ["Se", 0.3335, 0.8439, 0.1263], ["W", 0.8352, 0.5115, 0.0587], ["Se", 0.5, 0.1802, 0.994], ["Se", 0.5008, 0.1782, 0.1276], ["W", 0.0028, 0.8453, 0.0585], ["Se", 0.6665, 0.5108, 0.9923], ["Se", 0.6678, 0.5114, 0.1259], ["W", 0.0012, 0.3455, 0.0586], ["Se", 0.6669, 0.0122, 0.992], ["Se", 0.6675, 0.0117, 0.1259], ["Dy", 0.3928, 0.3476, 0.7952], ["O", 0.5293, 0.4425, 0.4837], ["O", 0.277, 0.7303, 0.6986], ["Dy", 0.4247, 0.9686, 0.5189], ["Dy", 0.3614, 0.9523, 0.8396], ["O", 0.8532, 0.7222, 0.5783], ["Dy", 0.5563, 0.8061, 0.8016], ["Dy", 0.0805, 0.2749, 0.4307], ["O", 0.2015, 0.3964, 0.2581], ["O", 0.5675, 0.9663, 0.4349], ["Dy", 0.0816, 0.7232, 0.7412], ["O", 0.418, 0.1056, 0.6945], ["Dy", 0.263, 0.1267, 0.5466], ["O", 0.8206, 0.5596, 0.4898], ["O", 0.792, 0.9536, 0.7944], ["O", 0.2797, 0.9048, 0.7585], ["Dy", 0.2195, 0.7586, 0.6143], ["O", 0.5254, 0.9912, 0.7854], ["O", 0.0855, 0.7186, 0.4333], ["O", 0.4601, 0.9259, 0.6181], ["O", 0.4495, 0.6613, 0.401], ["O", 0.154, 0.4142, 0.6162], ["O", 0.6475, 0.0847, 0.6974], ["O", 0.9348, 0.1929, 0.5138], ["Hf", 0.2796, 0.1455, 0.4123], ["O", 0.0442, 0.6116, 0.5658], ["O", 0.6021, 0.36, 0.8335], ["O", 0.7587, 0.2904, 0.4488], ["O", 0.8067, 0.3466, 0.5692], ["O", 0.0648, 0.0637, 0.5916], ["O", 0.6587, 0.8099, 0.2319], ["O", 0.2632, 0.3889, 0.8561], ["O", 0.8678, 0.1055, 0.4094], ["O", 0.6862, 0.704, 0.4448], ["O", 0.9854, 0.5945, 0.3275], ["Dy", 0.3067, 0.5595, 0.6852], ["Hf", 0.5559, 0.781, 0.4644], ["O", 0.0611, 0.8977, 0.7802], ["O", 0.2862, 0.2528, 0.7129], ["Hf", 0.8607, 0.8192, 0.7927], ["O", 0.658, 0.6873, 0.8084], ["O", 0.1275, 0.8638, 0.6685], ["O", 0.7356, 0.9325, 0.495], ["O", 0.9923, 0.5488, 0.6782], ["Hf", 0.6854, 0.6101, 0.5201], ["O", 0.5903, 0.9805, 0.3048], ["O", 0.4757, 0.1852, 0.5782], ["Dy", 0.6156, 0.6118, 0.7251], ["Dy", 0.0195, 0.7563, 0.5115], ["O", 0.4935, 0.566, 0.65], ["Hf", 0.748, 0.1177, 0.4663], ["Hf", 0.9037, 0.0126, 0.5419], ["O", 0.9664, 0.9159, 0.4922], ["O", 0.5555, 0.819, 0.7084], ["O", 0.6961, 0.459, 0.3794], ["O", 0.0492, 0.573, 0.8056], ["O", 0.059, 0.456, 0.4028], ["Dy", 0.021, 0.4072, 0.5539], ["Dy", 0.1499, 0.1884, 0.2968], ["O", 0.8876, 0.723, 0.8643], ["Dy", 0.8187, 0.1174, 0.3186], ["O", 0.6071, 0.6025, 0.3145], ["Dy", 0.1146, 0.8155, 0.3464], ["Dy", 0.7808, 0.5595, 0.3048], ["Dy", 0.7951, 0.0123, 0.7097], ["O", 0.6932, 0.341, 0.6688], ["O", 0.55, 0.4019, 0.7339], ["Hf", 0.9523, 0.3839, 0.7192], ["Dy", 0.5527, 0.7604, 0.3116], ["O", 0.5514, 0.6812, 0.5369], ["Dy", 0.4569, 0.9729, 0.3629], ["O", 0.753, 0.8914, 0.3388], ["O", 0.9023, 0.7709, 0.3439], ["O", 0.1072, 0.9513, 0.2708], ["Dy", 0.2275, 0.5465, 0.8183], ["O", 0.0567, 0.269, 0.3429], ["Dy", 0.6187, 0.3124, 0.5093], ["Dy", 0.6052, 0.2354, 0.7515], ["O", 0.2945, 0.7682, 0.3526], ["Dy", 0.3429, 0.4893, 0.5564], ["Dy", 0.5582, 0.7897, 0.6158], ["O", 0.3418, 0.6575, 0.6019], ["O", 0.6336, 0.4668, 0.5802], ["O", 0.8496, 0.637, 0.7593], ["O", 0.2188, 0.9041, 0.5494], ["O", 0.9184, 0.2244, 0.6752], ["O", 0.9484, 0.0807, 0.2633], ["O", 0.2013, 0.198, 0.4768], ["O", 0.3813, 0.7663, 0.4935], ["Dy", 0.5345, 0.5034, 0.3936], ["Dy", 0.8344, 0.5161, 0.826], ["O", 0.1895, 0.4587, 0.4947], ["Dy", 0.4803, 0.329, 0.6476], ["O", 0.4049, 0.5674, 0.7672], ["O", 0.7889, 0.9479, 0.6117], ["Hf", 0.4414, 0.9333, 0.7082], ["Dy", 0.9524, 0.8774, 0.6461], ["Dy", 0.1246, 0.2297, 0.6569], ["O", 0.4042, 0.1238, 0.4699], ["O", 0.5223, 0.1208, 0.8826], ["O", 0.3043, 0.0251, 0.3594], ["Dy", 0.8863, 0.4975, 0.4143], ["O", 0.0893, 0.0507, 0.3812], ["O", 0.365, 0.7537, 0.8445], ["Dy", 0.0525, 0.4443, 0.3092], ["O", 0.3372, 0.31, 0.3706], ["O", 0.3281, 0.1349, 0.8032], ["O", 0.7989, 0.8074, 0.7088], ["O", 0.8484, 0.3153, 0.2985], ["O", 0.0325, 0.0467, 0.7046], ["Dy", 0.8752, 0.8979, 0.4073], ["Hf", 0.2198, 0.0464, 0.7347], ["O", 0.8159, 0.337, 0.7771], ["O", 0.8454, 0.6779, 0.2282], ["Dy", 0.2377, 0.6406, 0.4287], ["Dy", 0.8681, 0.8669, 0.2682], ["O", 0.1339, 0.4206, 0.7401], ["Dy", 0.6483, 0.1642, 0.6181], ["Dy", 0.8344, 0.5178, 0.6147], ["O", 0.3094, 0.3014, 0.5967], ["O", 0.6354, 0.1005, 0.5322], ["H", 0.1431, 0.9456, 0.2362], ["H", 0.6569, 0.8854, 0.2153], ["H", 0.7837, 0.6431, 0.1981], ["H", 0.2416, 0.4285, 0.223], ["H", 0.5973, 0.118, 0.8988], ["H", 0.5737, 0.2837, 0.8591], ["H", 0.8512, 0.7322, 0.8982], ["H", 0.2293, 0.3384, 0.8894]]}, "structure_after_r2scan": {"lattice_angstrom": [[11.424, 0.0, 0.0], [-5.712, 9.894, 0.0], [0.0, 0.0, 24.688]], "sites_fractional": [["W", 0.179, 0.7249, 0.0466], ["Se", 0.8457, 0.3923, 0.9789], ["Se", 0.8465, 0.3924, 0.1146], ["W", 0.3469, 0.0598, 0.0471], ["Se", 0.0136, 0.7257, 0.979], ["Se", 0.0139, 0.7251, 0.1151], ["W", 0.1792, 0.2258, 0.0475], ["Se", 0.8466, 0.8922, 0.9796], ["Se", 0.8469, 0.8917, 0.1153], ["W", 0.3466, 0.5592, 0.0467], ["Se", 0.0128, 0.2247, 0.9795], ["Se", 0.0128, 0.226, 0.1153], ["W", 0.5134, 0.8919, 0.0464], ["Se", 0.1796, 0.5581, 0.9787], ["Se", 0.1793, 0.5585, 0.1144], ["W", 0.5116, 0.3912, 0.0483], ["Se", 0.1794, 0.059, 0.9796], ["Se", 0.1795, 0.0585, 0.1149], ["W", 0.6794, 0.7264, 0.0474], ["Se", 0.347, 0.3917, 0.98], ["Se", 0.3451, 0.3927, 0.1154], ["W", 0.8471, 0.0587, 0.0477], ["Se", 0.5136, 0.7254, 0.9787], ["Se", 0.5122, 0.7257, 0.1146], ["W", 0.6789, 0.2254, 0.047], ["Se", 0.3459, 0.8926, 0.9792], ["Se", 0.3464, 0.8917, 0.1141], ["W", 0.8475, 0.5598, 0.0471], ["Se", 0.5127, 0.2276, 0.9801], ["Se", 0.5129, 0.2247, 0.1155], ["W", 0.013, 0.891, 0.0472], ["Se", 0.6779, 0.5575, 0.9804], ["Se", 0.6796, 0.5591, 0.1144], ["W", 0.0128, 0.3916, 0.0468], ["Se", 0.6815, 0.0594, 0.9798], ["Se", 0.6792, 0.0583, 0.1148], ["Dy", 0.3938, 0.3346, 0.7967], ["O", 0.5239, 0.4336, 0.4888], ["O", 0.2748, 0.7184, 0.7041], ["Dy", 0.4284, 0.96, 0.5264], ["Dy", 0.3617, 0.9363, 0.8431], ["O", 0.8518, 0.7091, 0.5805], ["Dy", 0.5483, 0.7844, 0.8024], ["Dy", 0.0815, 0.2638, 0.4348], ["O", 0.1927, 0.3804, 0.2612], ["O", 0.5704, 0.9591, 0.4409], ["Dy", 0.0814, 0.709, 0.7461], ["O", 0.4208, 0.0983, 0.6985], ["Dy", 0.2519, 0.1052, 0.549], ["O", 0.8142, 0.5425, 0.4944], ["O", 0.7817, 0.9305, 0.7968], ["O", 0.2782, 0.8952, 0.7627], ["Dy", 0.2096, 0.7426, 0.6192], ["O", 0.5232, 0.9765, 0.7887], ["O", 0.0809, 0.7024, 0.4366], ["O", 0.4497, 0.9117, 0.6241], ["O", 0.4523, 0.6535, 0.406], ["O", 0.1548, 0.3978, 0.6178], ["O", 0.6458, 0.07, 0.702], ["O", 0.9375, 0.1802, 0.5188], ["Hf", 0.2822, 0.142, 0.4163], ["O", 0.0405, 0.5963, 0.5665], ["O", 0.5998, 0.344, 0.835], ["O", 0.7474, 0.2735, 0.4548], ["O", 0.8019, 0.3287, 0.569], ["O", 0.0606, 0.0478, 0.5968], ["O", 0.6534, 0.8046, 0.2375], ["O", 0.2448, 0.3628, 0.8521], ["O", 0.8677, 0.1024, 0.4143], ["O", 0.6873, 0.6898, 0.4499], ["O", 0.9878, 0.5883, 0.3305], ["Dy", 0.2931, 0.543, 0.6871], ["Hf", 0.5577, 0.7735, 0.4688], ["O", 0.0547, 0.8819, 0.785], ["O", 0.2804, 0.2367, 0.7173], ["Hf", 0.852, 0.7977, 0.7943], ["O", 0.6469, 0.6615, 0.8078], ["O", 0.1308, 0.8598, 0.6741], ["O", 0.7511, 0.9185, 0.4905], ["O", 0.9997, 0.5478, 0.6766], ["Hf", 0.6828, 0.5998, 0.5246], ["O", 0.5867, 0.9742, 0.3121], ["O", 0.4832, 0.1659, 0.5804], ["Dy", 0.6039, 0.5951, 0.7233], ["Dy", 0.0178, 0.7431, 0.5141], ["O", 0.4779, 0.5487, 0.6495], ["Hf", 0.7498, 0.1075, 0.4734], ["Hf", 0.8996, 0.9977, 0.5471], ["O", 0.9822, 0.9152, 0.498], ["O", 0.5534, 0.804, 0.7103], ["O", 0.6943, 0.4477, 0.382], ["O", 0.0528, 0.5781, 0.8173], ["O", 0.0572, 0.445, 0.4072], ["Dy", 0.0234, 0.3948, 0.5563], ["Dy", 0.142, 0.1737, 0.3019], ["O", 0.8611, 0.7029, 0.8686], ["Dy", 0.8147, 0.1096, 0.3254], ["O", 0.6167, 0.6063, 0.3187], ["Dy", 0.1131, 0.8042, 0.3521], ["Dy", 0.7848, 0.5532, 0.3086], ["Dy", 0.7914, 0.9934, 0.7119], ["O", 0.7261, 0.3322, 0.6755], ["O", 0.5514, 0.3863, 0.7331], ["Hf", 0.9284, 0.3653, 0.7126], ["Dy", 0.5488, 0.7576, 0.3186], ["O", 0.5509, 0.6731, 0.541], ["Dy", 0.4569, 0.972, 0.3715], ["O", 0.7484, 0.8842, 0.3472], ["O", 0.9016, 0.7626, 0.3513], ["O", 0.0964, 0.938, 0.2766], ["Dy", 0.2167, 0.5284, 0.8182], ["O", 0.0528, 0.2594, 0.3471], ["Dy", 0.6115, 0.3055, 0.5126], ["Dy", 0.6078, 0.2223, 0.7555], ["O", 0.3007, 0.7658, 0.3603], ["Dy", 0.3445, 0.4739, 0.5616], ["Dy", 0.5473, 0.7795, 0.6183], ["O", 0.331, 0.6441, 0.604], ["O", 0.6287, 0.4506, 0.5856], ["O", 0.8533, 0.6215, 0.762], ["O", 0.2161, 0.8878, 0.5533], ["O", 0.9093, 0.2063, 0.6708], ["O", 0.939, 0.0667, 0.2698], ["O", 0.2084, 0.1948, 0.4817], ["O", 0.3835, 0.7594, 0.4977], ["Dy", 0.5387, 0.5002, 0.3971], ["Dy", 0.8365, 0.5036, 0.8296], ["O", 0.1913, 0.4494, 0.4984], ["Dy", 0.473, 0.3029, 0.6501], ["O", 0.3962, 0.5502, 0.7672], ["O", 0.7835, 0.9268, 0.6155], ["Hf", 0.4377, 0.9221, 0.7115], ["Dy", 0.9496, 0.8608, 0.6501], ["Dy", 0.1195, 0.2132, 0.6602], ["O", 0.4059, 0.1117, 0.4732], ["O", 0.5356, 0.105, 0.8839], ["O", 0.298, 0.0166, 0.3634], ["Dy", 0.8808, 0.4798, 0.4184], ["O", 0.0893, 0.0554, 0.3874], ["O", 0.3602, 0.7365, 0.8457], ["Dy", 0.0506, 0.434, 0.3143], ["O", 0.342, 0.3064, 0.375], ["O", 0.3239, 0.1215, 0.8078], ["O", 0.7924, 0.7861, 0.711], ["O", 0.8443, 0.3099, 0.3082], ["O", 0.0198, 0.0303, 0.7088], ["Dy", 0.8755, 0.8936, 0.4148], ["Hf", 0.2133, 0.0314, 0.74], ["O", 0.8213, 0.3285, 0.7798], ["O", 0.8365, 0.6707, 0.23], ["Dy", 0.2374, 0.6309, 0.4344], ["Dy", 0.8565, 0.8525, 0.2772], ["O", 0.1135, 0.4126, 0.7396], ["Dy", 0.6591, 0.1496, 0.6215], ["Dy", 0.8354, 0.5048, 0.6138], ["O", 0.3054, 0.2785, 0.6009], ["O", 0.6434, 0.0473, 0.5438], ["H", 0.1311, 0.9322, 0.2418], ["H", 0.6558, 0.8821, 0.2209], ["H", 0.7634, 0.6459, 0.2047], ["H", 0.237, 0.4139, 0.2269], ["H", 0.6202, 0.1078, 0.8778], ["H", 0.5728, 0.2679, 0.8605], ["H", 0.7784, 0.6789, 0.8878], ["H", 0.1859, 0.288, 0.8749]]}, "definitions": "The barrier for holes is the channel's valence edge less the insulator's, and that for electrons is the insulator's conduction edge less the channel's. By our own rule, the glass's valence edge passes over one filled level for every 20 anions, which in oxides usually puts it 0.2 to 0.7 eV under the highest, and with nitrogen can put it further. Its conduction edge passes over up to as many empty levels that are spread over fewer than ten atoms.", "run_times": ["r²SCAN and HSE06 on the channel in our DFT code, 2 runs (3 to 12 atoms): 24 to 45 s each on 16 vCPUs (AMD EPYC, Intel Xeon).", "melt, quench and vibrations of the glass with PET-MAD, 6 runs (104 atoms): 1,430 to 1,929 s each on 4 vCPUs (AMD EPYC).", "r²SCAN relaxation of the glass in our DFT code, 6 runs (104 atoms): 166 to 786 s each on 16 vCPUs (AMD EPYC, Intel Xeon).", "levels of the glass in our DFT code, once with HSE06 and twice with dielectric-dependent PBE0, 6 runs (104 atoms): 301 to 602 s each on 16 vCPUs (AMD EPYC, Intel Xeon).", "melt and quench of the film with PET-MAD, 16 runs (129 atoms): 1,291 to 2,322 s each on 4 vCPUs (AMD EPYC, Intel Xeon).", "relaxation of the sheet on the film with PET-MAD and D3, 16 runs (165 atoms): 507 to 794 s each on 4 vCPUs (AMD EPYC).", "r²SCAN+rVV10 relaxation of the stack in our DFT code, 16 runs (165 atoms): 110 to 261 s each on 16 vCPUs (AMD EPYC, Intel Xeon)."]}